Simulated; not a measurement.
{"formula": "Ho2LuN3", "space_group": "P-3m1", "property": "refractive index and optical absorption", "method": {"name": "r²SCAN by independent particles, moved to HSE06's gap, without excitons, local fields, phonons or spin–orbit coupling", "program": "our DFT code", "known_error": "We have no test with 4f electrons held in the core, and in our tests on 54 other crystals with direct gaps over 1.2 eV, it missed the refractive index measured below the gap by 3% on average."}, "notes": ["The 4f electrons of Ho are held in the core, so every transition from or to them is missing, and the real crystal can absorb light below these onsets.", "The onsets share the error of HSE06's gap. In our tests on six semiconductors with 4f electrons in the core, HSE06's gap was narrower than the measured one, mostly an edge of absorption, by 0.35 eV on average and by up to 0.6.", "The remaining notes are on the crystal's structure and ground state.", "Ho is calculated as trivalent, with its 4f electrons held in the core, so their moment and levels are left out. Its PAW file is pslibrary's, regenerated with an added f projector that was set by agreement with VASP."], "caution": "The crystal's structure or ground state is in some doubt; see the notes after the results.", "values": {"refractive_index_at_long_wavelengths": 3.03, "electronic_permittivity": 9.16, "refractive_index_at_589_nm": 3.05, "birefringence_at_long_wavelengths": 0.004, "birefringence_at_589_nm": 0.002, "abbe_number": null, "onset_of_direct_absorption_at_1_per_μm_eV": 1.43, "onset_above_band_gap_eV": 0.55, "onset_of_direct_absorption_at_10_per_μm_eV": 1.51, "direct_absorption_at_589_nm_per_μm": 21, "efficiency_of_an_ideal_solar_cell_0.5_μm_thick_by_direct_absorption_percent": 16.8}, "structure": {"cell": {"a": 3.404, "c": 8.337}, "sites": [["Ho", "2d", "1/3", "2/3", 0.3314], ["Lu", "1a", 0, 0, 0], ["N", "1b", 0, 0, 0.5], ["N", "2d", "1/3", "2/3", 0.8373]], "relaxed_in": "r²SCAN", "starting_structure": "a calculated one from the Open Quantum Materials Database"}, "ground_state": {"method": "r²SCAN", "program": "our DFT code", "energy_above_hull_meV_per_atom": 4, "magnetic_order_without_4f_moments": "none"}, "notes_on_the_results": {"notes": ["Every transition is moved up by 0.58 eV, which makes the least direct gap 1.43 eV, as in HSE06. The band gap in HSE06 is 0.87 eV, and without phonons nothing is absorbed between the two.", "The transition across r²SCAN's least direct gap, at M, is allowed: its Kane energy 2|p|²/m is 3.83 eV, as a mean over polarisations. That is summed over the 2 transitions within about 0.03 eV of the lowest.", "Up to 8 eV, the mean ε₂, smoothed by 0.1 eV, has a peak of 6.1 at 1.9 eV.", "Light of 589 nm lies above the direct gap, so the index there is the real part of a complex one, which we haven't tested and which can change fast with the wavelength. The mean index doesn't rise from 656 nm to 486, where it is 3.22 and 2.82, so it has no Abbe number.", "Sunlight (AM1.5G) offers 52.1 mA/cm² above the band gap of 0.87 eV, of which a film 500 nm thick on a mirror, with no reflection at its front, absorbs 31.7 by direct transitions. With only the radiative loss of a perfect absorber with that gap, a film's efficiency would be 16.8%. With so indirect a gap a real film also absorbs with a phonon's help, as silicon does, and could be far more efficient.", "The remaining notes are on the crystal's structure and ground state.", "In r²SCAN, a gap as narrow as this crystal's is often half the real one, or less."]}, "run_times": {"this_property": ["Our DFT code, HSE06 single point with band energies (6 atoms, 243 k-points, bands at 2 k-points): 89 s on 16 vCPUs (Intel Xeon).", "Our DFT code, r²SCAN single point with independent-particle optics (6 atoms, 500 k-points, 65 bands, k·p interpolation between the k-points): 46 s on 4 vCPUs (Intel Xeon).", "Our DFT code, r²SCAN single point with independent-particle optics (6 atoms, 500 k-points, 1 k-point for the optics, 24 empty bands): 17 s on 4 vCPUs (Intel Xeon).", "Together these used 28 vCPU-minutes."]}}